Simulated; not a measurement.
{"formula": "Ca2PtN2", "space_group": "I4/mmm", "property": "refractive index and optical absorption", "method": {"name": "r²SCAN by independent particles, moved to HSE06's gap, without excitons, local fields, phonons or spin–orbit coupling", "program": "dft", "known_error": "In our test on PbTe, whose gap spin–orbit coupling nearly closes, this method falsely made it a solar cell of 28% efficiency."}, "notes": ["Spin–orbit coupling, which is left out, may change the gap and this spectrum.", "The onsets share the error of HSE06's gap. In our one test on a magnet of a 4d or 5d metal HSE06's gap was about 2 eV wider than the measured one, and in 44 magnetic insulators of 3d metals it missed by 0.7 eV on average.", "The remaining notes are on the crystal's structure and ground state.", "The magnetic orders were compared without spin–orbit coupling, which is strong on Pt, and can change which is lowest.", "r²SCAN can choose the wrong magnetic order, or give one to a crystal that really has none."], "caution": "Some of these results are doubtful; see the notes after them.", "values": {"refractive_index_at_long_wavelengths": 3.1, "electronic_permittivity": 9.82, "refractive_index_at_589_nm": 4.97, "refractive_index_at_589_nm_by_polarisation": {"across c": 3.94, "along c": 7.08}, "birefringence_at_long_wavelengths": 0.988, "birefringence_at_589_nm": 3.573, "abbe_number": null, "onset_of_direct_absorption_at_1_per_μm_eV": 1.36, "onset_above_band_gap_eV": 0.34, "onset_of_direct_absorption_at_10_per_μm_eV": 2.0, "direct_absorption_at_589_nm_per_μm": 34, "efficiency_of_an_ideal_solar_cell_0.5_μm_thick_by_direct_absorption_percent": 20.9}, "structure": {"cell": {"a": 3.59, "c": 12.476}, "sites": [["Ca", "4e", 0, 0, 0.3474], ["Pt", "2a", 0, 0, 0], ["N", "4e", 0, 0, 0.1533]], "relaxed_in": "r²SCAN", "starting_structure": "a calculated one, made by putting other elements into a structure from the Materials Project or the Crystallography Open Database and relaxing it with the learned potential PET-OMat"}, "ground_state": {"method": "r²SCAN", "program": "dft", "energy_above_hull_meV_per_atom": 0, "magnetic_order": "antiferromagnetic"}, "notes_on_the_results": {"notes": ["Spin–orbit coupling takes much of r²SCAN's gap, so this spectrum, which lacks it, may be far from the real one.", "Every transition is moved up by 0.98 eV, which makes the least direct gap 1.32 eV, as in HSE06. The band gap in HSE06 is 1.01 eV, and without phonons nothing is absorbed between the two.", "The transition across r²SCAN's least direct gap is weak: its Kane energy 2|p|²/m is 0.07 eV, as a mean over polarisations (0.11 across c and 0.00 along c). The first transition at that point whose mean Kane energy is 1 eV or more lies 1.84 eV higher.", "Some polarisation reaches 1 per μm at 1.32 eV, and at 1.77 eV all of them do, a spread of 0.44 eV. By axis, it is first reached at 1.34 eV across c and 1.77 eV along c.", "Up to 8 eV, the mean ε₂, smoothed, has peaks of 18 at 2.2 eV and 15 at 3.7 eV.", "Light of 589 nm lies above the direct gap, so the index there is the real part of a complex one, which we haven't tested and which can change fast with the wavelength. The mean index doesn't rise from 656 nm to 486, where it is 4.09 and 2.79, so it has no Abbe number.", "The mean indices, the absorption, its onsets and the efficiency are from n and k averaged over the three principal polarisations, whose permittivities are the eigenvalues of the complex tensor. The electronic permittivity is the mean of those eigenvalues in the static limit, and so needn't be the mean index squared. At 589 nm the three polarisations have indices of 3.50, 4.34 and 7.08, and coefficients 4πk/λ of 17, 22 and 63 per μm. The calculated state has less symmetry than the space group, so the principal polarisations aren't those that the space group singles out, and this spectrum is that of one domain. A figure across c is from ε averaged over that plane. The onsets that are given for single polarisations are for linear ones, which needn't be these. Where the polarisations differ much, a real film or powder can be far from their mean, depending on its grains' size and orientation.", "Sunlight (AM1.5G) offers 47.5 mA/cm² above the band gap of 1.01 eV, of which a film 500 nm thick on a mirror, with no reflection at its front, absorbs 31.8 by direct transitions. With only the radiative loss of a perfect absorber with that gap, a film's efficiency would be 20.9%. With so indirect a gap a real film also absorbs with a phonon's help, as silicon does, and could be far more efficient. That is as uncertain as the absorption near the edge.", "The shift exceeds the gap that it corrects, so the strength of the absorption near the edge is uncertain. Where that absorption is strong, the index is uncertain too, even at long wavelengths. In a magnet one shift for all transitions is crude, and those within an ion's own shell, which colour many such crystals, are missing. If p, d or f levels of Pt form a band edge, spin–orbit coupling mixes them, which can brighten a weak or forbidden transition, though not one that parity forbids, and can shrink the spread between polarisations.", "The order of its spins splits polarisations that the given structure makes alike, so the spread of the onsets is unsure, and the birefringence may owe something to that order.", "HSE06 can hold up moments and open a false gap in a compound of a 4d or 5d metal that is really a metal, as many ruthenates and molybdates are.", "The remaining notes are on the crystal's structure and ground state.", "Calculated moments can open a gap as narrow as this crystal's in one that is really a metal, as r²SCAN's do in TaSe₂, though a real gap may also be wider."]}, "run_times": {"this_property": ["HSE06 single point with band energies (10 atoms, 48 k-points, bands at 3 k-points, spin-polarised): 15 s on 16 vCPUs (AMD EPYC).", "r²SCAN single point with independent-particle optics, 2 runs (10 atoms, 576 k-points, spin-polarised): 17 s (1 k-point for the optics, 43 empty bands) and 4.5 min (64 empty bands) on 16 vCPUs (AMD EPYC).", "Together these used 80 vCPU-minutes."]}}